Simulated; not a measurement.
{"material": "amorphous SiO₂/largely crystalline HfO₂ with an oxide layer of 75% Eu and 25% Ga", "family": "dipole layers between amorphous silica and largely crystalline hafnia", "design": {"dopant": "Ga", "codopant": "Eu", "share": 75}, "added_cations_1e14_per_cm2": {"Eu": 5.44, "Ga": 1.81}, "method": "Learned potentials made this structure. NEP89 quenched the two films, and PET-MAD relaxed them, and then, with every mass set to 25 u, melted the middle of the stack at 5000 K, held it at 3200 K for 4.5 ps, cooled it to 1400 K in 9 ps and then to 100 K, and relaxed it. r²SCAN in VASP at 420 eV (PAW, Γ point, dipole correction) then relaxed it for up to 12 steps, towards 0.12 eV/Å. Atoms tagged 0 stayed where the potentials put them, and those tagged 2 moved as one body. A threshold shift is the vacuum step of a blank, which is the same stack with a layer of HfO₂, less this stack's. The learned potential is poor for open 4f shells, so it melted Y in place of Eu, and only the DFT relaxation tells the two apart. There Eu is trivalent, with its 4f electrons held in the core, so their levels are left out of the gap. Our DFT code has no PAW file of Eu, Gd or Yb with 4f in the core, so VASP calculated these cells. The undoped ones are our DFT code's.", "check_against_measurements": "This method missed its check: for six elements, differences between mean shifts were 0.32 V off, where 0.25 was allowed and predicting no change gives 0.44. That supports a large change's direction, and not its size. The other quantities are unchecked. No measured shift was compared for Eu. No measured shift was compared for Ga.", "limits": "There is no silicon channel, gate metal or fixed charge, and the layer was put at the interface by hand. The potentials have no explicit long-range electrostatics. PET-MAD's energies favour large dipoles more than r²SCAN's do, so it probably exaggerates differences between layers. The slab's free faces can set its gap. The melt's height is fixed by an assumed volume for each oxide, which the added thickness mostly repeats.", "note": "This is one small glass. Its step scatters from glass to glass by 0.6 to 1.2 V, depending on the layer, so only the mean of many is a prediction. A state's shares are of its weight inside VASP's PAW spheres, and another division would give other shares.", "zero_of_the_shifts": "The blank only adds HfO₂ to HfO₂, which should shift nothing, yet its vacuum step lies 0.26 ± 0.05 V from that of the stack with no layer, for an unknown cause. So the zero of these shifts is unsure by about that much, and those from the blank were mostly more negative than the measured ones.", "threshold_shift_of_all_cells_V": {"mean": -0.338, "standard_error": 0.074, "cells": 128, "mean_from_the_stack_with_no_layer": -0.073}, "r2SCAN": {"vacuum_step_hafnia_less_silica_eV": -0.23, "slab_gap_eV": 2.977, "highest_filled_state_shares": {"O": 0.94, "Si": 0.0, "Hf": 0.06, "Eu": 0.0, "Ga": 0.0}, "lowest_empty_state_shares": {"O": 0.41, "Si": 0.06, "Hf": 0.01, "Eu": 0.14, "Ga": 0.39}, "threshold_shift_V": -1.415, "largest_force_left_eV_per_angstrom": 0.08, "dopants": {"Eu": {"effective_coordination_number": 5.4, "oxygen_bond_angstrom": 2.346, "share_of_its_oxygens_on_Si": 0.43, "share_of_its_oxygens_on_Hf": 0.61}, "Ga": {"effective_coordination_number": 4.36, "oxygen_bond_angstrom": 1.904, "share_of_its_oxygens_on_Si": 0.33, "share_of_its_oxygens_on_Hf": 0.67}}, "Si_O_Si_bridges": 42, "oxygens_on_one_Si": 12, "O_O_bonds": 0}, "structure_from_the_learned_potentials": {"cell_angstrom": [10.5, 10.5, 29.0], "elements": "O O O O O O Si Si Si O O O Si O Si Si Si Si O O O O O Si O O O Si O O Si O O O Si O O O Si O O Si O O O O O Si Si O Si O O O O O Si O O Si O Si O Si Si Si O O Si O O O O Hf Hf O Hf Hf O O Hf O O O Hf O O O O O O O Hf O Hf O O O O O Hf Hf O O O Hf Hf Hf O Hf O Hf O O O Hf O Hf O O O O O Hf O O O O O Hf O O Hf O Hf O O O Hf O O Hf Hf O Eu O O O O Eu O Eu O O Ga Eu O Eu O Eu O Ga O O", "tags": "11001100000011010001100001110101101101101100000100001011100001010101011112222112122221212122212121222122211211112112121221211112221211111111221211111111111111111111", "positions_angstrom": [[3.844, 5.334, 10.77], [5.042, 5.247, 13.529], [2.245, 6.961, 6.01], [9.739, 0.756, 5.223], [4.066, 2.858, 11.647], [7.51, 10.406, 9.986], [4.377, 3.445, 6.791], [8.325, 4.834, 6.571], [2.793, 5.748, 6.938], [3.972, 4.904, 6.159], [1.731, 2.239, 8.861], [9.006, 8.667, 5.551], [5.288, 10.103, 12.184], [4.19, 9.046, 12.735], [6.05, 4.673, 8.799], [7.929, 0.062, 11.568], [5.438, 9.182, 6.627], [8.047, 7.608, 6.348], [8.058, 1.578, 6.994], [7.92, 1.495, 12.327], [3.536, 7.792, 10.549], [2.16, 9.079, 7.76], [0.265, 2.458, 6.8], [9.608, 6.411, 8.582], [4.755, 3.789, 8.351], [7.176, 4.083, 9.91], [3.051, 5.31, 15.266], [0.113, 8.87, 11.49], [3.973, 8.956, 5.952], [9.788, 3.174, 10.199], [6.451, 1.424, 6.871], [1.139, 1.74, 11.611], [8.366, 6.573, 14.583], [10.213, 9.863, 7.43], [8.7, 4.375, 10.535], [1.696, 4.074, 10.549], [1.187, 9.284, 5.353], [5.624, 6.171, 9.314], [4.274, 1.664, 16.006], [9.506, 5.06, 7.684], [9.278, 5.831, 10.038], [3.419, 5.448, 13.74], [5.422, 9.258, 8.27], [1.712, 4.614, 7.41], [3.032, 2.526, 6.677], [6.487, 8.022, 6.221], [5.645, 2.652, 6.159], [4.065, 6.506, 9.69], [9.346, 2.083, 6.134], [3.34, 6.514, 8.25], [2.411, 8.58, 6.224], [6.914, 4.845, 7.418], [6.838, 9.577, 12.325], [8.411, 7.38, 7.957], [0.368, 9.278, 9.936], [9.486, 10.03, 11.943], [0.896, 2.679, 10.304], [0.404, 7.352, 8.353], [8.251, 6.157, 5.634], [1.647, 2.975, 7.432], [6.047, 0.08, 6.068], [3.041, 8.113, 12.08], [5.942, 1.275, 8.404], [3.073, 4.088, 11.377], [10.173, 9.781, 5.809], [5.98, 10.42, 9.306], [8.738, 3.546, 5.65], [5.003, 10.376, 10.592], [0.667, 8.96, 8.374], [4.308, 2.674, 14.73], [9.981, 7.478, 11.987], [8.17, 0.881, 15.321], [0.692, 6.763, 16.132], [2.011, 4.489, 22.245], [9.008, 4.483, 22.251], [0.259, 0.348, 21.953], [0.265, 7.072, 23.346], [7.169, 8.378, 19.514], [5.304, 7.236, 19.651], [7.262, 5.598, 21.966], [7.687, 2.467, 16.544], [7.262, 0.349, 21.96], [5.514, 5.929, 23.777], [0.244, 3.069, 21.762], [3.761, 1.82, 23.346], [9.012, 9.138, 20.067], [2.009, 0.68, 23.763], [2.359, 7.494, 18.535], [5.508, 3.117, 23.73], [1.938, 9.432, 20.144], [2.019, 8.372, 23.709], [3.778, 8.322, 21.758], [0.256, 1.821, 23.345], [10.361, 6.359, 19.364], [3.769, 7.074, 23.345], [1.12, 1.765, 14.787], [9.015, 8.37, 23.723], [3.206, 2.206, 17.138], [2.015, 5.933, 23.769], [2.003, 3.119, 23.712], [5.515, 9.734, 22.241], [0.287, 8.277, 19.559], [9.011, 0.674, 23.771], [3.764, 0.349, 21.951], [5.519, 8.371, 23.721], [7.108, 3.102, 19.649], [0.843, 8.825, 16.153], [5.514, 4.484, 22.254], [3.807, 4.716, 18.092], [3.463, 3.119, 19.243], [2.189, 4.521, 20.213], [5.643, 5.687, 18.444], [5.506, 0.674, 23.769], [6.958, 9.525, 17.859], [9.864, 8.396, 17.556], [7.258, 1.82, 23.353], [5.136, 1.968, 19.396], [9.01, 9.734, 22.244], [9.666, 2.734, 16.876], [9.018, 5.927, 23.775], [3.769, 3.07, 21.764], [7.053, 3.714, 15.037], [3.766, 5.596, 21.961], [1.061, 1.956, 16.893], [4.863, 6.714, 16.825], [5.564, 4.42, 20.096], [2.754, 8.122, 15.852], [9.002, 3.118, 23.729], [7.257, 3.067, 21.768], [2.013, 9.738, 22.238], [5.625, 9.716, 20.11], [0.261, 5.595, 21.96], [3.72, 8.593, 19.586], [1.465, 2.44, 18.942], [0.417, 4.114, 19.495], [0.943, 4.721, 17.638], [7.56, 1.573, 18.491], [6.192, 8.375, 15.225], [2.478, 6.073, 16.979], [1.009, 0.052, 17.163], [0.259, 8.32, 21.76], [7.267, 7.074, 23.352], [4.491, 8.933, 16.157], [7.268, 8.319, 21.763], [6.01, 2.932, 13.208], [1.627, 8.964, 12.139], [8.524, 4.713, 12.15], [5.735, 1.427, 16.692], [7.481, 6.791, 18.23], [9.785, 0.977, 13.836], [3.787, 0.213, 15.4], [8.046, 9.279, 15.963], [10.072, 9.473, 14.794], [5.057, 0.936, 13.013], [9.004, 6.308, 12.932], [2.842, 1.755, 13.274], [2.567, 4.292, 12.95], [9.56, 6.108, 17.342], [8.927, 4.034, 20.018], [6.292, 6.001, 15.133], [4.281, 9.719, 17.986], [5.843, 0.477, 18.49], [6.977, 4.146, 17.82], [2.913, 6.834, 13.038]]}, "structure_after_r2SCAN": {"cell_angstrom": [10.5, 10.5, 29.0], "elements": "O O O O O O Si Si Si O O O Si O Si Si Si Si O O O O O Si O O O Si O O Si O O O Si O O O Si O O Si O O O O O Si Si O Si O O O O O Si O O Si O Si O Si Si Si O O Si O O O O Hf Hf O Hf Hf O O Hf O O O Hf O O O O O O O Hf O Hf O O O O O Hf Hf O O O Hf Hf Hf O Hf O Hf O O O Hf O Hf O O O O O Hf O O O O O Hf O O Hf O Hf O O O Hf O O Hf Hf O Eu O O O O Eu O Eu O O Ga Eu O Eu O Eu O Ga O O", "tags": "11001100000011010001100001110101101101101100000100001011100001010101011112222112122221212122212121222122211211112112121221211112221211111111221211111111111111111111", "positions_angstrom": [[3.734, 5.402, 10.663], [5.129, 5.402, 13.138], [2.245, 6.961, 6.01], [9.739, 0.756, 5.223], [3.965, 2.886, 11.419], [7.56, 10.315, 9.841], [4.377, 3.445, 6.791], [8.325, 4.834, 6.571], [2.793, 5.748, 6.938], [3.972, 4.904, 6.159], [1.731, 2.239, 8.861], [9.006, 8.667, 5.551], [5.406, 10.193, 12.155], [4.227, 9.211, 12.699], [6.05, 4.673, 8.799], [7.996, 0.099, 11.398], [5.438, 9.182, 6.627], [8.047, 7.608, 6.348], [8.058, 1.578, 6.994], [7.963, 1.603, 11.981], [3.66, 7.923, 10.476], [2.16, 9.079, 7.76], [0.265, 2.458, 6.8], [9.608, 6.411, 8.582], [4.755, 3.789, 8.351], [7.139, 4.098, 9.95], [3.418, 5.597, 15.06], [0.17, 8.943, 11.474], [3.973, 8.956, 5.952], [9.729, 3.19, 10.081], [6.451, 1.424, 6.871], [0.994, 1.766, 11.557], [8.414, 6.687, 14.533], [10.213, 9.863, 7.43], [8.69, 4.385, 10.517], [1.569, 4.119, 10.503], [1.187, 9.284, 5.353], [5.646, 6.18, 9.304], [4.267, 1.964, 15.726], [9.506, 5.06, 7.684], [9.244, 5.854, 10.034], [3.526, 5.576, 13.486], [5.422, 9.258, 8.27], [1.712, 4.614, 7.41], [3.032, 2.526, 6.677], [6.487, 8.022, 6.221], [5.645, 2.652, 6.159], [4.098, 6.581, 9.66], [9.346, 2.083, 6.134], [3.34, 6.514, 8.25], [2.411, 8.58, 6.224], [6.914, 4.845, 7.418], [6.943, 9.638, 12.244], [8.411, 7.38, 7.957], [0.413, 9.306, 9.911], [9.518, 10.085, 11.808], [0.826, 2.698, 10.248], [0.404, 7.352, 8.353], [8.251, 6.157, 5.634], [1.647, 2.975, 7.432], [6.047, 0.08, 6.068], [3.108, 8.269, 11.986], [5.942, 1.275, 8.404], [2.986, 4.144, 11.262], [10.173, 9.781, 5.809], [6.007, 10.41, 9.274], [8.738, 3.546, 5.65], [5.066, 10.428, 10.571], [0.667, 8.96, 8.374], [4.329, 2.937, 14.427], [10.087, 7.526, 11.965], [8.187, 1.138, 15.024], [0.757, 7.017, 15.708], [1.948, 4.83, 21.808], [8.945, 4.823, 21.814], [0.196, 0.688, 21.516], [0.201, 7.413, 22.909], [7.113, 8.7, 19.125], [5.257, 7.58, 19.337], [7.199, 5.938, 21.529], [7.711, 2.707, 16.213], [7.199, 0.689, 21.523], [5.45, 6.269, 23.34], [0.18, 3.41, 21.325], [3.697, 2.16, 22.909], [8.956, 9.448, 19.622], [1.946, 1.02, 23.326], [2.286, 7.837, 18.096], [5.444, 3.458, 23.293], [1.883, 9.735, 19.725], [1.956, 8.713, 23.272], [3.715, 8.662, 21.32], [0.192, 2.161, 22.908], [10.341, 6.658, 18.941], [3.706, 7.415, 22.908], [1.194, 2.049, 14.581], [8.951, 8.71, 23.286], [3.197, 2.507, 16.848], [1.952, 6.273, 23.332], [1.939, 3.46, 23.275], [5.451, 10.075, 21.804], [0.227, 8.575, 19.136], [8.947, 1.015, 23.334], [3.7, 0.689, 21.514], [5.456, 8.711, 23.284], [7.061, 3.453, 19.238], [0.889, 9.099, 15.826], [5.45, 4.824, 21.817], [3.79, 5.045, 17.768], [3.429, 3.451, 18.917], [2.138, 4.88, 19.799], [5.588, 6.047, 18.15], [5.442, 1.015, 23.332], [6.896, 9.829, 17.466], [9.843, 8.634, 17.121], [7.195, 2.161, 22.916], [5.119, 2.326, 19.014], [8.946, 10.074, 21.807], [9.67, 3.037, 16.54], [8.954, 6.268, 23.338], [3.705, 3.41, 21.328], [7.101, 3.914, 14.701], [3.703, 5.937, 21.524], [1.062, 2.219, 16.642], [4.748, 7.16, 16.636], [5.516, 4.747, 19.714], [2.764, 8.444, 15.418], [8.938, 3.458, 23.292], [7.193, 3.408, 21.331], [1.949, 10.079, 21.8], [5.568, 10.057, 19.703], [0.197, 5.936, 21.523], [3.658, 8.916, 19.178], [1.441, 2.763, 18.632], [0.37, 4.46, 19.112], [0.974, 4.996, 17.245], [7.559, 1.898, 18.153], [6.157, 8.538, 14.875], [2.489, 6.371, 16.644], [0.969, 0.311, 16.875], [0.195, 8.66, 21.323], [7.203, 7.415, 22.915], [4.5, 9.181, 15.818], [7.205, 8.659, 21.326], [6.096, 3.131, 12.862], [1.701, 9.126, 12.06], [8.582, 4.719, 12.137], [5.737, 1.717, 16.363], [7.409, 7.124, 17.858], [9.871, 1.3, 13.531], [3.75, 0.522, 15.099], [8.062, 9.471, 15.6], [10.182, 9.753, 14.44], [5.248, 1.067, 12.91], [9.084, 6.351, 12.898], [2.92, 1.695, 13.119], [2.579, 4.416, 12.837], [9.516, 6.302, 16.847], [8.864, 4.39, 19.586], [6.192, 6.116, 14.968], [4.221, 10.033, 17.602], [5.809, 0.796, 18.136], [6.892, 4.493, 17.395], [2.927, 6.948, 12.847]]}, "run_times": ["melt and quench of 2 cells with the learned potential PET-MAD, 64 runs (164 atoms): 2,820 to 4,438 s each on 4 vCPUs (AMD EPYC, Intel Xeon).", "r²SCAN relaxation in VASP, 128 runs (164 atoms): 998 to 4,667 s each on 16 vCPUs (AMD EPYC, Intel Xeon).", "HSE06 single point in VASP, 4 runs (164 atoms): 1,735 to 1,908 s each on 16 vCPUs (AMD EPYC, Intel Xeon)."]}